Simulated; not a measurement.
{"formula": "Co2Pd2Pt", "space_group": "Immm", "property": "magnetic ground state among collinear orders", "method": {"name": "r²SCAN", "program": "dft", "known_error": "On metals of V to Ni other than oxides and halides in our tests, it told rightly whether a magnet has a net moment or is an antiferromagnet in 82 of 96, made strong magnets' net moments 14% too large on average, and gave moments to 13 of 22 that have no magnetic order. Its competing phases and elements may have used any of our builds. Put on one zero, their energies agreed within 0.13 meV per atom in nine of ten, but about one magnetic run in fifty ended in another state."}, "notes": ["The moments are spins alone, and a site's is that within a sphere whose radius is about 0.4 of its atom's shortest bond.", "The values with spin–orbit coupling rest on a further run, with no atom moved and the spins started along c. All the others leave it out.", "Moments that are too large can reverse the polarisation's sign, as they do in iron.", "r²SCAN puts the magnetic metals Cr, Fe and Co too low in energy beside many of their compounds, so one that has been made can seem unstable, most of all where that element is among its competing phases.", "In our tests r²SCAN made most magnetic metals' net moments too large, a few by over half. A weak moment can be several times too large, and even a large one may not be real."], "caution": "Some of these results are doubtful; see the notes after them.", "structure": {"cell": {"a": 2.691, "b": 3.756, "c": 13.517}, "sites": [["Co", "4i", 0, 0, 0.4035], ["Pd", "4i", 0, 0, 0.1965], ["Pt", "2a", 0, 0, 0]], "relaxed_in": "r²SCAN", "starting_structure": "a calculated one from the Alexandria database"}, "values": {"magnetic_order": "ferromagnetic", "kind_of_order_is_decided_in_this_method": true, "net_moment_μB_per_formula_unit": 5.19, "magnetisation_T": 0.89, "site_moments_μB": {"Co": 2.23, "Pd": 0.32, "Pt": 0.4}, "spin_polarisation_at_fermi_level_percent": -62, "with_spin_orbit": {"sizes_of_spin_moments_μB": {"Co": 2.23, "Pd": 0.32, "Pt": 0.4}, "net_spin_moment_μB_per_formula_unit": 5.22}, "without_it_on_the_same_k_points": {"sizes_of_spin_moments_μB": {"Co": 2.24, "Pd": 0.32, "Pt": 0.4}, "net_spin_moment_μB_per_formula_unit": 5.23}, "list_of_orders": [{"order": "parallel spins", "energy_meV_per_magnetic_atom": 0}, {"order": "spins opposed in none of the Co–Co pairs at 2.61 Å, none at 2.69 Å, none at 3.75 Å and all at 4.75 Å", "energy_meV_per_magnetic_atom": 43}, {"order": "spins opposed in all of the Co–Co pairs at 2.61 Å, none at 2.69 Å, half at 3.75 Å and none at 4.75 Å", "energy_meV_per_magnetic_atom": 59}, {"order": "spins opposed in all of the Co–Co pairs at 2.61 Å, none at 2.69 Å, half at 3.75 Å and all at 4.75 Å", "energy_meV_per_magnetic_atom": 66}]}, "ground_state": {"method": "r²SCAN", "program": "dft", "energy_above_hull_meV_per_atom": 38}, "notes_on_the_results": {"notes": ["By their coarse meshes of k-points, the list's energies can be several meV off.", "The polarisation is averaged over about 0.1 eV, and is negative since it favours the minority spin.", "This is the lowest state found from 13 collinear starts. The list's distances and energies, per Co, are from rougher runs with fewer k-points, on the structure relaxed from parallel spins. With the two compared states relaxed and with the full k-points, the best other state (spins opposed in all of the pairs at 2.61 Å, none at 2.69 Å, half at 3.75 Å and none at 4.75 Å) lies 39 meV per Co higher. The list leaves out further states, from +83 up.", "The best other state, which lay at +59 meV per Co in the rougher runs, has relaxed into a structure that differs from the ground state's by a strain of up to 1.9% and shifts of up to 0.04 Å. A start with parallel spins that is relaxed from there reaches no clearly lower form."]}}